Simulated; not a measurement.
{"formula": "Pd13Ga2", "space_group": "P-1", "property": "relaxed structure and formation energy", "method": {"name": "r²SCAN", "program": "dft", "known_error": "On alloys and other crystals with few anions or none in our tests, it missed measured formation enthalpies by 0.05 eV per atom and volumes by 1.5% on average. Its competing phases and elements may have used any of our builds. Put on one zero, their energies agreed within 0.13 meV per atom in nine of ten, but about one magnetic run in fifty ended in another state."}, "notes": ["A learned potential took the relaxation's first steps, and DFT finished it. No distortion of lower symmetry was looked for, except any that an order of spins or orbitals brings, so the crystal may be unstable against one.", "The hull is built from a list of measured and predicted phases of these elements, in the same method. Most of those were relaxed by a learned potential and then loosely by DFT, which in a few left the potential's cell as it was.", "In our tests the cohesive energies of 22 transition metals missed by 0.4 eV per atom on average, and a compound carries its elements' errors in proportion.", "The states at the Fermi level are averaged over about 0.1 eV.", "A label such as Pd1 counts that element's sites, in the structure's order.", "The formation energy is relative to fcc Pd (ferromagnetic in r²SCAN, unlike the real metal; the moments lower that metal by about 10 meV per Pd atom) and α-Ga.", "Our list of phases has no other structure of this formula, so none was compared."], "structure": {"cell": {"a": 4.838, "b": 6.309, "c": 7.948, "alpha": 71.45, "beta": 75.17, "gamma": 81.97}, "sites": [["Pd", "1a", 0, 0, 0], ["Pd", "2i", 0.0558, 0.4064, 0.7215], ["Pd", "2i", 0.2099, 0.1881, 0.2158], ["Pd", "2i", 0.2589, 0.6001, 0.9372], ["Pd", "2i", 0.2976, 0.0013, 0.6549], ["Pd", "2i", 0.4223, 0.3954, 0.3975], ["Pd", "2i", 0.4746, 0.801, 0.1386], ["Ga", "2i", 0.1501, 0.7853, 0.46]], "relaxed_in": "r²SCAN", "before_relaxation": {"source": "a calculated one from the Alexandria database", "space_group": "P-1", "cell": {"a": 4.869, "b": 6.348, "c": 8.072, "alpha": 71.78, "beta": 74.85, "gamma": 82.07}, "sites": [["Pd", "1a", 0, 0, 0], ["Pd", "2i", 0.0567, 0.4057, 0.7236], ["Pd", "2i", 0.2088, 0.1889, 0.2148], ["Pd", "2i", 0.2602, 0.6002, 0.9364], ["Pd", "2i", 0.3006, 0.0015, 0.6561], ["Pd", "2i", 0.4189, 0.3954, 0.3983], ["Pd", "2i", 0.4736, 0.8006, 0.1383], ["Ga", "2i", 0.1494, 0.7847, 0.4607]]}}, "values": {"formation_energy_eV_per_atom": -0.257, "energy_above_hull_meV_per_atom": 24, "cohesive_energy_eV_per_atom": 4.19, "band_gap_eV": 0.0, "states_at_fermi_level_per_eV_per_atom": 1.12, "unenhanced_sommerfeld_coefficient_mJ_per_K2_per_mol_of_atoms": 2.64, "density_g_per_cm3": 11.4, "volume_Å3_per_atom": 14.79, "magnetic_order": "none", "dimensions_of_bonding": 3, "is_polar": false, "nearest_neighbours_Å": {"Pd–Ga": 2.57, "Pd–Pd": 2.68}, "neighbours": {"Pd1 and Pd4": "12 Pd at 2.71 to 2.86 Å [cuboctahedron]", "Pd2": "2 Ga at 2.59 and 2.63 Å and 10 Pd at 2.71 to 2.84 Å [cuboctahedron]", "Pd3": "2 Ga at 2.66 and 2.76 Å and 10 Pd at 2.68 to 2.86 Å [cuboctahedron]", "Pd5": "3 Ga (1 at 2.60, 1 at 2.64 and 1 at 2.96 Å) and 9 Pd at 2.69 to 2.84 Å [cuboctahedron]", "Pd6": "3 Ga (1 at 2.57, 1 at 2.75 and 1 at 2.95 Å) and 9 Pd at 2.68 to 2.78 Å [cuboctahedron]", "Pd7": "1 Ga at 2.61 Å and 11 Pd at 2.72 to 2.84 Å [cuboctahedron]", "Ga": "11 Pd at 2.57 to 2.96 Å and 1 Ga at 3.06 Å [cuboctahedron]"}, "lowest_mixture_of_other_formulas": [{"formula": "Pd5Ga", "space_group": "Pnma", "share_of_atoms": 0.8, "formation_energy_eV_per_atom": -0.351, "structure_is_by_analogy": true}, {"formula": "Pd", "share_of_atoms": 0.2}], "energy_above_that_mixture_meV_per_atom": 24}, "notes_on_the_results": {"notes": ["The relaxed crystal is itself among the listed phases, one from Alexandria.", "No lower state came from starting with parallel or opposed spins."]}, "run_times": {"relaxation_and_ground_state": ["The learned potential PET-MAD, first guess at the structure, which DFT may not use (15 atoms): 21 s on 4 vCPUs (AMD EPYC).", "r²SCAN single point (15 atoms, 45 k-points, spin-polarised): 26 s on 4 vCPUs (AMD EPYC).", "r²SCAN single point, 20 runs: from 12 s (15 atoms, 192 k-points, light settings) to 1.8 min (30 atoms, 96 k-points, spin-polarised, light settings) on 16 vCPUs, summing to 11 min.", "r²SCAN relaxation (15 atoms, 168 k-points, 5 steps): 25 s on 16 vCPUs (AMD EPYC).", "r²SCAN single point with band energies (15 atoms, 240 k-points, bands at 538 k-points): 41 s on 16 vCPUs (AMD EPYC).", "Together these used 3.3 vCPU-hours."]}}